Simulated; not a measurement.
{"formula": "Y3Fe2Ge7", "space_group": "Cmmm", "property": "relaxed structure and formation energy", "method": {"name": "r²SCAN", "program": "dft", "known_error": "On magnetic metals in our tests, it missed measured formation enthalpies by 0.08 eV per atom and volumes by 2% on average. Its competing phases and elements may have used any of our builds. Put on one zero, their energies agreed within 0.13 meV per atom in nine of ten, but about one magnetic run in fifty ended in another state."}, "notes": ["A learned potential took the relaxation's first steps, and DFT finished it. No distortion of lower symmetry was looked for, except any that an order of spins or orbitals brings, so the crystal may be unstable against one.", "The hull is built from a list of measured and predicted phases of these elements, in the same method. Most of those were relaxed by a learned potential and then loosely by DFT, which in a few left the potential's cell as it was.", "In our tests the cohesive energies of 22 transition metals missed by 0.4 eV per atom on average, and a compound carries its elements' errors in proportion.", "The states at the Fermi level are averaged over about 0.1 eV.", "A label such as Y1 counts that element's sites, in the structure's order.", "The formation energy is relative to hcp Y (ferromagnetic in r²SCAN, unlike the real metal; the moments lower that metal by about 40 meV per Y atom), ferromagnetic bcc Fe and diamond Ge.", "Our list of phases has no other structure of this formula, so none was compared.", "r²SCAN puts the magnetic metals Cr, Fe and Co too low in energy beside many of their compounds, so one that has been made can seem unstable, most of all where that element is among its competing phases. In our tests, the formation energies of CoSb, Co₂P, Zr₂Co, HfCo₂, FeGe, FeSi and Cr₃Si lay about 0.1 to 0.2 eV per atom above measured ones, but those of Pt's alloys with Cr or Fe (CrPt₃, FePt, FePt₃ and Fe₃Pt) lay about as far below.", "r²SCAN can give a metal moments that are too large, or that the real one lacks, and can choose the wrong order."], "values": {"formation_energy_eV_per_atom": -0.481, "energy_above_hull_meV_per_atom": 60, "cohesive_energy_eV_per_atom": 4.55, "band_gap_eV": 0.0, "states_at_fermi_level_per_eV_per_atom": 0.49, "unenhanced_sommerfeld_coefficient_mJ_per_K2_per_mol_of_atoms": 1.15, "density_g_per_cm3": 6.62, "volume_Å3_per_atom": 18.55, "magnetic_order": "antiferromagnetic", "kind_of_order_is_decided_in_this_method": true, "net_moment_μB_per_formula_unit": 0.0, "dimensions_of_bonding": 3, "is_polar": false, "nearest_neighbours_Å": {"Fe–Ge": 2.31, "Y–Ge": 2.97}, "neighbours": {"Y1": "12 Ge (4 at 2.97, 4 at 3.08 and 4 at 3.09 Å) and 2 Fe at 3.21 Å", "Y2": "10 Ge at 3.10 to 3.20 Å and 4 Fe at 3.30 Å", "Fe": "5 Ge at 2.31 Å and 5 Y (1 at 3.21 and 4 at 3.30 Å)", "Ge1": "4 Y at 2.97 Å and 8 Ge at 3.08 Å [cuboctahedron]", "Ge2": "1 Fe at 2.31 Å, 2 Ge at 2.61 Å and 6 Y (4 at 3.10 and 2 at 3.20 Å)", "Ge3 and Ge4": "2 Fe at 2.31 Å (131° apart), 6 Ge at 2.97 to 3.08 Å and 4 Y at 3.08 to 3.19 Å"}, "shortest_distances_of_other_pairs_Å": {"Y–Y": 3.91}, "lowest_mixture_of_other_formulas": [{"formula": "Y3Ge5", "space_group": "Fdd2", "share_of_atoms": 0.444, "formation_energy_eV_per_atom": -0.774, "structure_is_from": "the Materials Project"}, {"formula": "YFe2Ge2", "space_group": "I4/mmm", "share_of_atoms": 0.417, "formation_energy_eV_per_atom": -0.473, "structure_is_from": "the Materials Project"}, {"formula": "Ge", "share_of_atoms": 0.139}], "energy_above_that_mixture_meV_per_atom": 60}, "structure": {"cell": {"a": 4.212, "b": 25.172, "c": 4.199}, "sites": [["Y", "2a", 0, 0, 0], ["Y", "4j", 0, 0.3155, 0.5], ["Fe", "4i", 0, 0.1276, 0], ["Ge", "2c", 0.5, 0, 0.5], ["Ge", "4i", 0, 0.2195, 0], ["Ge", "4i", 0, 0.4102, 0], ["Ge", "4j", 0, 0.0893, 0.5]], "relaxed_in": "r²SCAN", "before_relaxation": {"source": "a calculated one from the Alexandria database", "space_group": "Cmmm", "cell": {"a": 4.228, "b": 25.058, "c": 4.22}, "sites": [["Y", "2a", 0, 0, 0], ["Y", "4j", 0, 0.3156, 0.5], ["Fe", "4i", 0, 0.1273, 0], ["Ge", "2c", 0.5, 0, 0.5], ["Ge", "4i", 0, 0.2191, 0], ["Ge", "4i", 0, 0.4108, 0], ["Ge", "4j", 0, 0.0893, 0.5]]}}, "notes_on_the_results": {"notes": ["The relaxed crystal is itself among the listed phases, one from Alexandria."]}, "run_times": {"relaxation_and_ground_state": ["The learned potential PET-OMat, first guess at the structure, which DFT may not use (12 atoms): 8 s on 4 vCPUs (Intel Xeon).", "r²SCAN single point, 19 runs: from 10 s (12 atoms, 196 k-points, light settings) to 3.6 min (24 atoms, 240 k-points, spin-polarised) on 4 vCPUs, summing to 27 min.", "r²SCAN single point, 9 runs (spin-polarised): from 9 s (12 atoms, 200 k-points, light settings) to 31 s (24 atoms, 98 k-points, light settings) on 16 vCPUs (AMD EPYC), summing to 3.2 min.", "r²SCAN relaxation, 3 runs (12 atoms, spin-polarised): from 81 s (384 k-points, 5 steps) to 2.6 min (480 k-points, 5 steps) on 4 vCPUs, summing to 5.7 min.", "r²SCAN relaxation (24 atoms, 135 k-points, spin-polarised, 5 steps): 5 s on one H100 GPU.", "r²SCAN relaxation, 3 runs (24 atoms, spin-polarised): from 56 s (135 k-points, 5 steps) to 1.8 min (240 k-points, 6 steps) on 16 vCPUs (AMD EPYC), summing to 3.7 min.", "r²SCAN single point with band energies (24 atoms, 240 k-points, bands at 93 k-points, spin-polarised): 5 s on one H100 GPU.", "Together these used 4.1 vCPU-hours and 10 s of an H100."]}}